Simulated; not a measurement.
{"formula": "Cs2Ba2NpO6", "space_group": "C2/m", "property": "refractive index and optical absorption", "method": {"name": "r²SCAN by independent particles, moved to HSE06's gap, without excitons, local fields, phonons or spin–orbit coupling", "program": "dft", "known_error": "We have no test on magnets, and in our tests on 54 other crystals with direct gaps over 1.2 eV, it missed the refractive index measured below the gap by 3% on average."}, "notes": ["In a magnet one shift for all transitions is crude, and those within an ion's own shell, which colour many such crystals, are missing. With Np, spin–orbit coupling could lower the edge by anything from almost nothing to about 1.2 eV, and no value from this spectrum is corrected for that. If p, d or f levels of Np form a band edge, spin–orbit coupling mixes them, which can brighten a weak or forbidden transition, though not one that parity forbids. r²SCAN misplaces the f levels of Np, so the transitions from or to them are unreliable.", "Spin–orbit coupling, which is left out, splits a partly filled f shell, and may change the gap and this spectrum markedly.", "The onsets share the error of HSE06's gap. We have no test on such magnets, and in our tests on four magnetic dioxides of actinides HSE06 missed the measured gap by 0.3 eV on average.", "The remaining notes are on the crystal's structure and ground state.", "A partly filled 5f shell has several states in r²SCAN, and a calculation can end in one that is up to 0.1 eV per atom above the lowest, with another gap and another ranking of the magnetic orders.", "The ground state's moments on neptunium are the spins alone, without the orbital moments that spin–orbit coupling brings. The real moments on neptunium, and their order, may be quite different, or they may vanish.", "r²SCAN puts the filled 5f levels of neptunium too high and the empty ones too low, so the real gap may be much wider than r²SCAN's, as it was by 1.5 to 2 eV in our tests of three dioxides.", "With spin–orbit coupling a gap in r²SCAN is usually too narrow, so it needn't be nearer the real one than the gap without.", "r²SCAN can choose the wrong magnetic order, or give one to a crystal that really has none."], "caution": "The crystal's structure or ground state is in some doubt; see the notes after the results.", "structure": {"cell": {"a": 6.689, "b": 11.174, "c": 7.173, "beta": 106.1}, "sites": [["Cs", "4g", 0, 0.1684, 0], ["Ba", "4h", 0, 0.3377, 0.5], ["Np", "2c", 0, 0, 0.5], ["O", "4i", 0.2029, 0, 0.3262], ["O", "8j", 0.1808, 0.1373, 0.66]], "relaxed_in": "r²SCAN", "starting_structure": "a calculated one from the Alexandria database"}, "values": {"refractive_index_at_long_wavelengths": 1.79, "electronic_permittivity": 3.21, "refractive_index_at_589_nm": 1.82, "refractive_index_at_589_nm_by_polarisation": {"nearly perpendicular to the ab plane": 1.78, "at 3° from a": 1.83, "along b": 1.85}, "birefringence_at_long_wavelengths": 0.07, "birefringence_at_589_nm": 0.076, "abbe_number": 36, "onset_of_direct_absorption_at_1_per_μm_eV": 5.14, "onset_above_band_gap_eV": 0.95, "onset_of_direct_absorption_at_10_per_μm_eV": 5.3, "direct_absorption_at_589_nm_per_μm": 0, "efficiency_of_an_ideal_solar_cell_0.5_μm_thick_by_direct_absorption_percent": 0.0}, "ground_state": {"method": "r²SCAN", "program": "dft", "energy_above_hull_meV_per_atom": 28, "magnetic_order": "ferromagnetic", "kind_of_order_is_decided_in_this_method": false}, "notes_on_the_results": {"notes": ["Every transition is moved up by 1.94 eV, which makes the least direct gap 4.19 eV, as in HSE06. That is also its band gap.", "The transition across r²SCAN's least direct gap, at Γ, is forbidden or nearly so: its Kane energy 2|p|²/m is under 0.01 eV. The first transition at that point whose mean Kane energy is 1 eV or more lies 2.92 eV higher.", "Direct absorption that is under 1 per μm, but can still matter in a thick piece, begins at the least direct gap of 4.19 eV.", "The polarisations' onsets lie close together: their spread, from where one reaches 1 per μm to where all do, is 0.02 eV.", "Up to 11 eV, the mean ε₂, smoothed by 0.1 eV, has peaks of 2.7 at 5.7 eV, 3.5 at 7.2 eV, 3.7 at 8.0 eV and 2.6 at 8.8 eV.", "The remaining notes are on the crystal's structure and ground state.", "The magnetic order is undecided, since the lowest states are too close to rank with confidence."]}, "run_times": {"this_property": ["HSE06 single point with band energies, 2 runs (11 atoms, 24 k-points, bands at 3 k-points, spin-polarised): 2.4 to 4.0 min each on 16 vCPUs (Intel Xeon).", "PBEsol+U single point, 2 runs (11 atoms, 12 k-points, spin-polarised): 12 to 20 s each on 4 vCPUs (Intel Xeon).", "PBEsol+U search for the lowest filling of the orbitals (11 atoms, 12 k-points, spin-polarised, light settings): 64 s on 4 vCPUs (Intel Xeon).", "r²SCAN single point with independent-particle optics, 2 runs (11 atoms, 192 k-points, spin-polarised): 49 s (1 k-point for the optics, 42 empty bands) and 7.6 min (70 empty bands, k·p interpolation between the k-points) on 16 vCPUs (Intel Xeon).", "Together these used 4.1 vCPU-hours."]}}